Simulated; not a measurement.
{"formula": "Rh2SnSb", "space_group": "P2_1/m", "property": "relaxed structure and formation energy", "method": {"name": "r²SCAN", "program": "dft", "known_error": "On compounds other than oxides and halides in our tests, it missed measured formation enthalpies by 0.06 eV per atom and volumes by 1.6% on average. Its competing phases and elements may have used any of our builds. Put on one zero, their energies agreed within 0.13 meV per atom in nine of ten, but about one magnetic run in fifty ended in another state."}, "notes": ["A learned potential took the relaxation's first steps, and DFT finished it. No distortion of lower symmetry was looked for, except any that an order of spins or orbitals brings, so the crystal may be unstable against one.", "The values with spin–orbit coupling rest on a further run, with no atom moved. All the others leave it out.", "The hull is built from a list of measured and predicted phases of these elements, in the same method. Most of those were relaxed by a learned potential and then loosely by DFT, which in a few left the potential's cell as it was.", "In our tests the cohesive energies of 22 transition metals missed by 0.4 eV per atom on average, and a compound carries its elements' errors in proportion.", "The states at the Fermi level are averaged over about 0.1 eV.", "A label such as Rh1 counts that element's sites, in the structure's order.", "The formation energy is relative to fcc Rh, grey Sn and rhombohedral Sb.", "r²SCAN puts grey tin, the reference for Sn, about 0.1 eV per atom too far below white tin, the metal (against the real difference in Mehl et al., arXiv:2010.07168). So a metal's formation energy can be about 0.1 eV too high for each Sn atom, as our fit to measured intermetallics also finds, with a wide scatter. That changes its energy above the hull only where elemental Sn is a competing phase."], "values": {"formation_energy_eV_per_atom": -0.552, "energy_above_hull_meV_per_atom": 0, "cohesive_energy_eV_per_atom": 4.72, "band_gap_eV": 0.0, "states_at_fermi_level_per_eV_per_atom": 0.18, "unenhanced_sommerfeld_coefficient_mJ_per_K2_per_mol_of_atoms": 0.43, "density_g_per_cm3": 9.99, "volume_Å3_per_atom": 18.55, "magnetic_order": "none", "formation_energy_with_spin_orbit_eV_per_atom": -0.545, "band_gap_with_spin_orbit_eV": 0.0, "states_at_fermi_level_with_spin_orbit_per_eV_per_atom": 0.18, "dimensions_of_bonding": 3, "is_polar": false, "nearest_neighbours_Å": {"Rh–Sb": 2.59, "Rh–Sn": 2.64}, "neighbours": {"Rh1": "3 Sb (2 at 2.64 and 1 at 2.73 Å), 3 Sn (1 at 2.64 and 2 at 2.74 Å) and 2 Rh at 2.96 and 2.99 Å", "Rh2": "3 Sb (1 at 2.59 and 2 at 2.68 Å), 3 Sn (2 at 2.68 and 1 at 2.76 Å) and 4 Rh (1 at 2.96, 1 at 2.99 and 2 at 3.25 Å)", "Sn": "6 Rh at 2.64 to 2.76 Å and 2 Sn at 3.20 Å", "Sb": "6 Rh at 2.59 to 2.73 Å"}, "shortest_distances_of_other_pairs_Å": {"Sb–Sb": 3.26, "Sn–Sb": 3.6}, "lowest_mixture_of_other_formulas": [{"formula": "Rh4SnSb3", "space_group": "Pm", "share_of_atoms": 0.5, "formation_energy_eV_per_atom": -0.549, "structure_is_from": "OQMD"}, {"formula": "Rh4Sn3Sb", "space_group": "Pm", "share_of_atoms": 0.5, "formation_energy_eV_per_atom": -0.521, "structure_is_from": "OQMD"}], "energy_above_that_mixture_meV_per_atom": -17}, "structure": {"cell": {"a": 5.831, "b": 3.877, "c": 6.564, "beta": 90.02}, "sites": [["Rh", "2e", 0.0049, 0.25, 0.2896], ["Rh", "2e", 0.5069, 0.25, 0.1985], ["Sn", "2e", 0.6962, 0.25, 0.5841], ["Sb", "2e", 0.2015, 0.25, 0.9115]], "relaxed_in": "r²SCAN", "before_relaxation": {"source": "a calculated one from the Open Quantum Materials Database", "space_group": "P2_1/m", "cell": {"a": 5.915, "b": 3.852, "c": 6.603, "beta": 90.06}, "sites": [["Rh", "2e", 0.0052, 0.25, 0.2924], ["Rh", "2e", 0.5077, 0.25, 0.1954], ["Sn", "2e", 0.6945, 0.25, 0.5838], ["Sb", "2e", 0.1998, 0.25, 0.9121]]}}, "notes_on_the_results": {"notes": ["Another structure of this formula, one from OQMD in space group Pmc2_1, lies 5 meV per atom below the crystal, which counts as a tie, and has nearly the same volume.", "No lower state came from starting with parallel spins."]}, "run_times": {"relaxation_and_ground_state": ["The learned potential PET-MAD, first guess at the structure, which DFT may not use (8 atoms): 12 s on 4 vCPUs (AMD EPYC).", "r²SCAN single point, 4 runs (8 atoms): from 9 s (216 k-points, light settings) to 14 s (216 k-points, spin-polarised, light settings) on 4 vCPUs (AMD EPYC), summing to 49 s.", "r²SCAN single point (8 atoms, 600 k-points): 9 s on 16 vCPUs (AMD EPYC).", "r²SCAN relaxation (8 atoms, 240 k-points, 7 steps): 15 s on 16 vCPUs (AMD EPYC).", "r²SCAN single point with band energies (8 atoms, 288 k-points, bands at 395 k-points): 10 s on 16 vCPUs (AMD EPYC).", "r²SCAN single point with density of states (8 atoms, 128 k-points, 1,024-point k-mesh for the density of states): 9 s on 16 vCPUs (AMD EPYC).", "r²SCAN+SOC single point with density of states (8 atoms, 128 k-points, 1,024-point k-mesh for the density of states): 34 s on 16 vCPUs (AMD EPYC).", "Together these used 25 vCPU-minutes."]}}